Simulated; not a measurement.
{"formula": "TiTaPd2", "space_group": "P4/mmm", "property": "plasma frequency and Fermi velocity", "method": {"name": "r²SCAN", "program": "The DFT code and BoltzTraP2 26.3.1", "known_error": "In our tests on 28 metals, its plasma frequencies missed the measured ones by 13% in the median and were mostly too high, most of all in the magnets Fe and FeSn, at 1.7 and 2.6 times the measured."}, "notes": ["BoltzTraP2 interpolated the bands from 2604 irreducible k-points. The sums over the Fermi surface are at 300 K, without spin–orbit coupling. The plasma frequency is Drude's, unscreened. All electrons are taken to have one mean free path λ, which isn't calculated. Correlations that make electrons heavier are left out.", "These are the figures of the magnetic order that is given, and can change much with that order.", "The remaining notes are on the crystal's structure and ground state.", "r²SCAN can give a metal moments that are too large, or that the real one lacks, and can choose the wrong order."], "caution": "The crystal's structure or ground state is in some doubt; see the notes after the results.", "structure": {"cell": {"a": 2.813, "c": 7.953}, "sites": [["Ti", "1a", 0, 0, 0], ["Ta", "1b", 0, 0, 0.5], ["Pd", "2h", 0.5, 0.5, 0.2447]], "relaxed_in": "r²SCAN", "starting_structure": "a calculated one from the Alexandria database"}, "values": {"plasma_frequency_eV": 5.34, "rms_fermi_velocity_1e5_m_per_s": 4.89, "resistivity_times_mean_free_path_1e-16_ohm_m2": 8.8, "lowest_plasma_frequency_eV": 4.64, "highest_plasma_frequency_eV": 5.66, "resistivity_times_mean_free_path_along_best_axis_1e-16_ohm_m2": 7.82, "resistivity_times_mean_free_path_along_worst_axis_1e-16_ohm_m2": 11.8}, "ground_state": {"method": "r²SCAN", "program": "dft", "energy_above_hull_meV_per_atom": 83, "magnetic_order": "antiferromagnetic", "kind_of_order_is_decided_in_this_method": false}, "notes_on_the_results": {"notes": ["The plasma frequency is 5.66 eV in the ab plane and 4.64 along c, with a root mean square of 5.34. On their own k-mesh, these sums have 0.72 states per eV and atom at the Fermi level.", "The resistivity times λ is 7.82 × 10⁻¹⁶ Ω m² in the ab plane and 11.8 along c, with a harmonic mean of 8.80.", "The remaining notes are on the crystal's structure and ground state.", "The magnetic order is undecided, since the lowest states are too close to rank with confidence."]}, "run_times": {"this_property": ["r²SCAN single point with band energies, 14 runs (8 atoms, 1,728 k-points, spin-polarised): from 20 s (bands at 77 k-points) to 35 s (bands at 520 k-points) on 16 vCPUs, summing to 6.7 min.", "BoltzTraP2, band interpolation and Boltzmann transport, 5 runs (8 atoms, 18 bands): from 14 s (390 irreducible k-points) to 91 s (2,604 irreducible k-points) on 4 vCPUs (AMD EPYC), summing to 2.8 min.", "Together these used 2.0 vCPU-hours."]}}